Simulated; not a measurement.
{"formula": "K5CoO2Te", "space_group": "P4/mmm", "property": "electric field gradients and quadrupole couplings", "method": {"name": "r²SCAN+rVV10", "program": "dft", "known_error": "In our tests on 74 crystals, none a known magnet or with a U, 83 quadrupole couplings lay typically 10% from the measured ones, but small ones can be far off, and in four salts with nearly degenerate d orbitals Fe's Mössbauer splittings were mostly 1.6 to 3 times too large."}, "notes": ["The gradients are for atoms at rest. Vzz is the tensor's principal value of largest size. A coupling is the size of eQVzz/h, for the isotope's tabulated quadrupole moment Q (Stone, IAEA, INDC(NDS)-0833, 2021). A site's number counts its element's sites in the structure's order.", "Spin–orbit coupling is left out, which can move the gradients at and beside Te. In our tests it moved some heavy elements' by next to nothing, and Bi's in Bi₂Se₃ by over half.", "The gradients are those of the magnetic state, whose order, uneven filling of the orbitals or slight distortion can give a site a gradient or an asymmetry that the structure's symmetry forbids. Where it makes a site's atoms differ, the largest is given. An NQR line leaves out the hyperfine field of that order, which would split it.", "The remaining notes are on the crystal's structure and ground state.", "Without a U, the gap in r²SCAN+rVV10 of a compound with moments on an open d shell can be several times too narrow.", "r²SCAN+rVV10 can choose the wrong magnetic order, or give one to a crystal that really has none."], "values": {"sites": {"K1": {"Vzz_1e21_V_per_m2": -4.07, "asymmetry": 0.0, "isotope": "39K", "quadrupole_coupling_size_MHz": 5.93, "highest_NQR_line_MHz": 2.97}, "K2": {"Vzz_1e21_V_per_m2": -4.64, "asymmetry": 0.13, "isotope": "39K", "quadrupole_coupling_size_MHz": 6.76, "highest_NQR_line_MHz": 3.39}, "Co": {"Vzz_1e21_V_per_m2": 4.25, "asymmetry": 0.0, "Vzz_axis": "along c (towards a neighbouring O)", "isotope": "59Co", "quadrupole_coupling_size_MHz": 43.2, "highest_NQR_line_MHz": 9.26}, "O": {"Vzz_1e21_V_per_m2": 0.61, "asymmetry": 0.0, "isotope": "17O", "quadrupole_coupling_size_MHz": 0.379, "highest_NQR_line_MHz": 0.114}, "Te": {"Vzz_1e21_V_per_m2": 1.23, "asymmetry": 0.0}}}, "structure": {"cell": {"a": 5.363, "c": 8.81}, "sites": [["K", "1a", 0, 0, 0], ["K", "4i", 0, 0.5, 0.2733], ["Co", "1b", 0, 0, 0.5], ["O", "2g", 0, 0, 0.3031], ["Te", "1c", 0.5, 0.5, 0]], "relaxed_in": "r²SCAN+rVV10", "starting_structure": "a calculated one, made by putting other elements into a structure from the Materials Project or the Crystallography Open Database and relaxing it with the learned potential PET-OMat"}, "ground_state": {"method": "r²SCAN+rVV10", "program": "dft", "energy_above_hull_meV_per_atom": 0, "magnetic_order": "antiferromagnetic"}, "notes_on_the_results": {"notes": ["By Löwdin's projections, Co's d orbitals hold 7.62 electrons, and dxy + dx²−y² − (dxz + dyz)/2 − dz² is +1.26, with z along the axis of Vzz. These counts move charge from anions to cations, so they compare only between sites with like neighbours, and to about 0.03 electron. A positive imbalance makes Vzz more positive, but uneven p orbitals, which aren't counted, often outweigh it."]}, "run_times": {"this_property": ["r²SCAN+rVV10 single point with electric field gradients (18 atoms, 75 k-points, spin-polarised): 23 s on 16 vCPUs (Intel Xeon).", "r²SCAN+rVV10 single point (18 atoms, 75 k-points, spin-polarised): 29 s on 16 vCPUs (Intel Xeon).", "Together these used 14 vCPU-minutes."]}}